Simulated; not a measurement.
{"formula": "Mg2CdZnS4", "space_group": "I-42m", "property": "infrared spectrum", "method": {"name": "r²SCAN, from the harmonic vibrations at Γ and the Born charges", "program": "dft", "known_error": "In our tests of r²SCAN on 200 measured infrared and Raman lines of 41 crystals, half of the frequencies were within 1.6% and nine in ten within 7%, soft ones worst, but no intensity was compared with a measurement."}, "notes": ["By symmetry, the optical modes are 2A1 + 2B1, seen in Raman spectra alone; 4B2 + 6E, seen in both Raman and infrared spectra; and A2, seen in neither.", "Only a few kinds of bond are examined in naming a mode's motion, so it may also stretch others.", "The lines are at their harmonic, transverse frequencies. Stability away from Γ wasn't calculated. Intensities are areas, averaged over directions and for a mole of the formula as it's written. A relative one has the largest as 100, and is null where symmetry forbids the line. Brackets give the direction of the field that is absorbed. Only the main shares of the kinetic energy are given.", "The remaining notes are on the crystal's structure and ground state.", "The gap in r²SCAN is typically 20 to 30% too narrow, by our tests."], "caution": "Some of these results are doubtful; see the notes after them.", "structure": {"cell": {"a": 5.669, "c": 11.184}, "sites": [["Mg", "4d", 0, 0.5, 0.25], ["Cd", "2a", 0, 0, 0], ["Zn", "2b", 0, 0, 0.5], ["S", "8i", 0.2348, 0.2348, 0.3748]], "relaxed_in": "r²SCAN", "starting_structure": "a calculated one from the Alexandria database"}, "values": {"infrared_active_lines": 10, "strongest_line_cm-1": 346, "its_intensity_km_per_mol": 798, "total_intensity_km_per_mol": 2630, "highest_polar_longitudinal_frequency_cm-1": 404, "lines": [{"frequency_cm-1": 80, "symmetry": "B2 (∥ c)", "relative_intensity": 0, "raman_active": true, "kinetic_energy": "Cd 50%, Zn 37%"}, {"frequency_cm-1": 90, "symmetry": "E (⊥ c)", "relative_intensity": 1, "raman_active": true, "kinetic_energy": "Cd 43%, S 32%, Mg 25%"}, {"frequency_cm-1": 124, "symmetry": "E (⊥ c)", "relative_intensity": 0, "raman_active": true, "kinetic_energy": "Zn 57%, S 20%"}, {"frequency_cm-1": 150, "symmetry": "B1", "relative_intensity": null, "raman_active": true, "kinetic_energy": "Mg 58%, S 42%"}, {"frequency_cm-1": 220, "symmetry": "B2 (∥ c)", "relative_intensity": 23, "raman_active": true, "kinetic_energy": "S 39%, Zn 35%, Cd 16%"}, {"frequency_cm-1": 231, "symmetry": "E (⊥ c)", "relative_intensity": 7, "raman_active": true, "kinetic_energy": "S 52%, Mg 28%"}, {"frequency_cm-1": 266, "symmetry": "E (⊥ c)", "relative_intensity": 98, "raman_active": true, "kinetic_energy": "S 73%, Zn 17%", "motion": "stretches Zn–S"}, {"frequency_cm-1": 274, "symmetry": "A2", "relative_intensity": null, "raman_active": false, "kinetic_energy": "S 100%", "motion": "stretches Mg–S"}, {"frequency_cm-1": 280, "symmetry": "A1", "relative_intensity": null, "raman_active": true, "kinetic_energy": "S 100%"}, {"frequency_cm-1": 302, "symmetry": "B2 (∥ c)", "relative_intensity": 2, "raman_active": true, "kinetic_energy": "S 82%", "motion": "stretches Zn–S"}, {"frequency_cm-1": 302, "symmetry": "A1", "relative_intensity": null, "raman_active": true, "kinetic_energy": "S 100%", "motion": "stretches Zn–S"}, {"frequency_cm-1": 333, "symmetry": "E (⊥ c)", "relative_intensity": 10, "raman_active": true, "kinetic_energy": "Mg 61%, S 39%", "motion": "stretches Mg–S"}, {"frequency_cm-1": 336, "symmetry": "B2 (∥ c)", "relative_intensity": 88, "raman_active": true, "kinetic_energy": "Mg 69%, S 31%", "motion": "stretches Mg–S"}, {"frequency_cm-1": 346, "symmetry": "E (⊥ c)", "relative_intensity": 100, "raman_active": true, "kinetic_energy": "Mg 52%, S 48%", "motion": "stretches Mg–S"}, {"frequency_cm-1": 348, "symmetry": "B1", "relative_intensity": null, "raman_active": true, "kinetic_energy": "S 58%, Mg 42%", "motion": "stretches Mg–S"}]}, "ground_state": {"method": "r²SCAN", "program": "dft", "energy_above_hull_meV_per_atom": 22, "magnetic_order": "none"}, "notes_on_the_results": {"notes": ["The second strongest line, at 266 cm⁻¹, is 98% as strong as the strongest, so a small error could make them change places.", "The Born charges, as means over directions and each element's atoms, are 1.93 for Mg, 2.09 for Cd, 1.99 for Zn and −1.98 for S."]}, "run_times": {"this_property": ["r²SCAN DFPT Γ-point phonons, permittivity and Born charges with their ground state (8 atoms, 75 k-points, further k-points of its own for the field's response): 15 s on 16 vCPUs (AMD EPYC)."]}}